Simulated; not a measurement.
{"formula": "ZnMo2O4", "space_group": "P-1", "property": "effective masses", "method": {"name": "r²SCAN+U without spin–orbit coupling or phonons, as the bare bands' conductivity masses, averaged over each edge's carriers at 300 K", "program": "The DFT code and BoltzTraP2 26.3.1", "known_error": "We have no test on magnets or on bands as narrow as its electrons', whose masses depend strongly on the functional and the U, and whose real carriers often hop as small polarons."}, "notes": ["A carrier's mass is the harmonic mean over directions.", "The distance to the next band is the least at one k-point, among the states within 0.1 eV of the edge.", "The moments are held in their order, which a real crystal may have lost at 300 K. Another order, even of nearly the same energy, can halve or double a heavy mass.", "Values are capped at 50 mₑ. A heavier mass is only rough, and the interpolation's noise can make it far too light.", "These masses can depend strongly on the U, and with the same U two codes differed by a quarter in one of our tests. Real carriers in such a crystal may hop as small polarons, which are left out.", "The remaining notes are on the crystal's structure and ground state.", "The gap in r²SCAN+U may be too narrow, but a U on Mo or W can also open a gap in a crystal that is really a metal.", "r²SCAN+U can choose the wrong magnetic order, or give one to a crystal that really has none."], "caution": "Some of these results are doubtful; see the notes after them.", "structure": {"cell": {"a": 3.227, "b": 7.49, "c": 7.801, "alpha": 78.48, "beta": 79.42, "gamma": 78.02}, "sites": [["Zn", "2i", 0.1053, 0.4062, 0.3954], ["Mo", "2i", 0.1657, 0.0092, 0.691], ["Mo", "2i", 0.3576, 0.3181, 0.9644], ["O", "2i", 0.1314, 0.8255, 0.9044], ["O", "2i", 0.1791, 0.508, 0.146], ["O", "2i", 0.2203, 0.1328, 0.4184], ["O", "2i", 0.4608, 0.8517, 0.2336]], "relaxed_in": "r²SCAN+U (U = 2.7 eV on Mo)", "starting_structure": "a calculated one from the Materials Project"}, "values": {"electron_mass_mₑ": 6.1, "electron_masses_by_direction_mₑ": {"along c": 2.3, "at 10° from a": 16, "normal to the ac plane": "over 50"}, "electron_density_of_states_mass_mₑ": 9.7, "effective_density_of_conduction_states_at_300_K_per_cm3": 7.5e+20, "distance_to_the_next_conduction_band_of_its_spin_eV": 0.04, "hole_mass_mₑ": 1.0, "hole_masses_by_direction_mₑ": {"along a": 0.36, "at 9° from the normal to the ab plane": 11, "normal to the ac plane": 27}, "hole_density_of_states_mass_mₑ": 2.3, "effective_density_of_valence_states_at_300_K_per_cm3": 8.6e+19, "distance_to_the_next_valence_band_of_its_spin_eV": 0.05}, "ground_state": {"method": "r²SCAN+U", "program": "dft", "energy_above_hull_meV_per_atom": 123, "magnetic_order": "antiferromagnetic"}, "notes_on_the_results": {"notes": ["Electrons: 2.34 mₑ along c, 16.4 at 10° from a and 2900 normal to the ac plane, with a harmonic mean of 6.13. Their density-of-states mass, with all bands and valleys, is 9.65 mₑ. At the edge's own wavevector, the next band of its spin lies 0.42 eV higher. Among the states within 0.1 eV of the edge, that vertical distance falls to about 0.04 eV.", "The gap of these bands, 0.54 eV, is well under HSE06's, 1.06, but HSE06 can overstate the gaps of such compounds, so either may be the nearer.", "The real crystal may be a metal, without these band edges.", "The magnetic cell is twice as large as the crystal's primitive cell. That folds the bands, so the next band can be the same one, brought from another wavevector.", "The remaining notes are on the crystal's structure and ground state.", "The crystal's relaxation began in space group P1 with 14 atoms in the primitive cell, and ended within 0.03 Å of the higher symmetry of space group P-1.", "The crystal lies 123 meV per atom above another structure of this formula, one from the Materials Project in space group Fd-3m.", "A U works against bonds between atoms of Mo or W, and favours moments in their place. In this crystal, atoms of Mo or W have moments, and their polyhedra share edges or faces. Not all such neighbours really bond. But if these do, their moments, their couplings and the gap may be false, and a form with shorter bonds may be more stable. An oxide may also seem much more stable than it is: of 36 with such moments, the U lowered the energy above the hull in 28, and by over 100 meV per atom in 11."]}, "run_times": {"this_property": ["r²SCAN+U single point with band energies, 6 runs (28 atoms, 128 k-points, spin-polarised): from 46 s (bands at 1 k-point) to 2.2 min (bands at 270 k-points) on 16 vCPUs (AMD EPYC), summing to 9.1 min.", "BoltzTraP2, band interpolation and Boltzmann transport (28 atoms, 12 bands, 616 irreducible k-points): 9 s on 4 vCPUs (AMD EPYC).", "Together these used 2.4 vCPU-hours."]}}